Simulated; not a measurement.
{"formula": "MgHgSi2P4", "space_group": "I-4", "property": "electric field gradients and quadrupole couplings", "method": {"name": "r²SCAN", "program": "dft", "known_error": "These runs use's own PAW data, which differ from the ground state's."}, "notes": ["The gradients are for atoms at rest. Vzz is the tensor's principal value of largest size. A coupling is the size of eQVzz/h, for the isotope's tabulated quadrupole moment Q (Stone, IAEA, INDC(NDS)-0833, 2021). A site's number counts its element's sites in the structure's order.", "Spin–orbit coupling is left out, which can move the gradients at and beside Hg. In our tests it moved some heavy elements' by next to nothing, and Bi's in Bi₂Se₃ by over half.", "We haven't compared a gradient at Hg with measurement, so the known error doesn't cover it.", "The remaining notes are on the crystal's structure and ground state.", "The gap in r²SCAN is typically 20 to 30% too narrow, by our tests."], "values": {"sites": {"Mg": {"Vzz_1e21_V_per_m2": 1.33, "asymmetry": 0.0, "isotope": "25Mg", "quadrupole_coupling_size_MHz": 6.41, "highest_NQR_line_MHz": 1.92}, "Hg": {"Vzz_1e21_V_per_m2": 11.7, "asymmetry": 0.0, "Vzz_axis": "along c", "isotope": "201Hg", "quadrupole_coupling_size_MHz": 110, "highest_NQR_line_MHz": 54.8}, "Si1": {"Vzz_1e21_V_per_m2": 0.042, "asymmetry": 0.0}, "Si2": {"Vzz_1e21_V_per_m2": -0.07, "asymmetry": 0.0}, "P": {"Vzz_1e21_V_per_m2": -6.45, "asymmetry": 0.52}}}, "structure": {"cell": {"a": 5.674, "c": 10.428}, "sites": [["Mg", "2a", 0, 0, 0], ["Hg", "2c", 0, 0.5, 0.25], ["Si", "2b", 0, 0, 0.5], ["Si", "2d", 0, 0.5, 0.75], ["P", "8g", 0.2064, 0.2533, 0.6231]], "relaxed_in": "r²SCAN", "starting_structure": "a calculated one from the Open Quantum Materials Database"}, "ground_state": {"method": "r²SCAN", "program": "dft", "energy_above_hull_meV_per_atom": 0, "magnetic_order": "none"}, "run_times": {"this_property": ["r²SCAN single point with electric field gradients (8 atoms, 245 k-points): 17 s on 4 vCPUs (Intel Xeon)."]}}